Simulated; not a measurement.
{"formula": "Na3SbS4", "space_group": "P-42_1c", "property": "the optical frequencies, with the atoms that move in each", "method": {"name": "lattice dynamics at Γ, starting from the crystal as relaxed in LAK", "program": "VASP 6.6.1", "run_in": "LAK", "as_run": ["VASP calculated the vibrations at Γ from displacements in LAK, for the relaxed crystal."], "in_general": "The harmonic frequencies at the zone centre of the primitive cell are calculated in the ground state's own method and magnetic order, for a metal or an insulator. They leave out the longitudinal shift, anharmonicity and the rest of the zone, so they can't show that a crystal is stable. Against 15 or more crystals' measurements, r²SCAN's and HSE06's highest frequency was typically 2 or 3% off, more if soft. Our DFT code gives the force constants, or VASP the forces on displaced atoms, from which our own scripts take them. The scripts impose the crystal's symmetry and the acoustic sum rule, and find the modes."}, "notes": ["VASP calculated the vibrations at Γ from displacements in LAK, for the relaxed crystal."], "caution": "Some of these results are doubtful; see the notes after them.", "values": {"lowest_optical_vibration_at_Γ_in_cm⁻¹": 15, "highest_vibration_at_Γ_without_the_longitudinal_shift_in_cm⁻¹": 397}, "structure": {"cell": {"a": 7.131, "c": 7.437}, "sites": [["Na", "2a", 0, 0, 0], ["Na", "4d", 0, 0.5, 0.0917], ["Sb", "2b", 0, 0, 0.5], ["S", "8e", 0.1699, 0.2132, 0.3221]], "relaxed_in": "LAK", "starting_structure": "a measured one from the Crystallography Open Database"}, "notes_on_the_results": {"notes": ["Optical vibrations at Γ in cm⁻¹, each with the element that has the largest share of its kinetic energy: 15 (×2, 52% Na), 41 (×2, 85% Na), 63 (84% Na), 69 (×2, 57% S), 71 (99% Na), 75 (52% Sb), 78 (×2, 41% Sb), 106 (×2, 66% S), 108 (99% S), 120 (87% Na), 120 (74% Na), 125 (73% Na), 129 (×2, 77% Na), 133 (85% S), 136 (72% Na), 140 (×2, 90% Na), 148 (100% S), 159 (67% S), 162 (×2, 48% Na), 173 (83% S), 179 (×2, 82% Na), 182 (88% S), 191 (80% S), 197 (×2, 58% S), 201 (94% S), 216 (×2, 68% S), 368 (100% S), 370 (100% S), 383 (78% S), 386 (×2, 78% S), 395 (74% S), 397 (×2, 73% S). In a polar crystal these are the transverse frequencies.", "The lowest frequency is too near zero to tell whether the crystal would distort, since for such a vibration a real one under 20 cm⁻¹ can't be told from an imaginary one.", "Each element's frequency in cm⁻¹, if one of its atoms moved in every primitive cell, all in step, with the other atoms held, as a root mean square over sites and directions: Na 126, Sb 212 and S 236. The root mean square of all the frequencies at Γ, with the three acoustic ones as zero, is 198 cm⁻¹."], "on_the_method": {"caveats": ["The lowest frequency is too near zero to tell whether the crystal would distort, since for such a vibration a real one under 20 cm⁻¹ can't be told from an imaginary one."]}}, "run_times": {"this_calculation": ["VASP, LAK forces in one displaced cell for Γ phonons, 18 runs (16 atoms, 36 k-points): 2.4 to 7.6 min each on 16 vCPUs, summing to 70 min."]}}